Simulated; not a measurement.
{"formula": "Mg3ZnO4", "space_group": "Cm", "property": "quasiparticle band gap", "method": {"name": "G₀W₀ from r²SCAN with the DFT code's correction for the incomplete basis and the self-energy's off-diagonal terms, without phonons or spin–orbit coupling, but for the values that name the coupling", "program": "The DFT code, with the basis correction and the off-diagonal terms from", "known_error": "In our tests on 8 compounds of Zn, G₀W₀ from r²SCAN with the basis correction and the self-energy's diagonal alone missed 4 measured band gaps by 0.3 eV on average (by 11% in the median) and by 0.6 at worst, and was too wide in 3 and too narrow in 1. It lay from 0.13 eV below to 1.20 eV above the 4 measured optical gaps, which excitons can lower, and differed from them by 18% in the median. Spin–orbit coupling was included in those tests. This record also has the off-diagonal terms, which usually narrow the gaps of Zn's oxides. With them and with spin–orbit coupling, in 3 compounds of Zn, G₀W₀ from r²SCAN missed 3 measured band gaps by 0.2 eV on average (by 9% in the median) and by 0.3 at worst, and was too wide in 2 and too narrow in 1."}, "notes": ["For the gap with spin–orbit coupling, each band edge is moved as the coupling moves it in r²SCAN.", "Excitons absorb light below this gap: by some tens of meV in a covalent semiconductor, by up to several tenths of an eV in an oxide, and by 1 to 4 eV where molecular ions or separate groups, such as NO₂⁻ or VO₄³⁻, hold them."], "caution": "The crystal's structure or ground state is in some doubt; see the notes after the results.", "values": {"band_gap_eV": 5.51, "gap_type": "direct", "valence_top_at": "Γ", "conduction_bottom_at": "Γ", "least_direct_gap_eV": 5.51, "numerical_error_eV": 0.26, "quasiparticle_weight_at_valence_top": 0.78, "quasiparticle_weight_at_conduction_bottom": 0.85, "gap_between_the_same_states_in_r²SCAN_eV": 3.21, "gap_between_the_same_states_with_bare_exchange_eV": 12.9, "band_gap_with_spin_orbit_eV": 5.5, "least_direct_gap_with_spin_orbit_eV": 5.5}, "structure": {"cell": {"a": 11.656, "b": 3.274, "c": 5.655, "beta": 119}, "sites": [["Mg", "2a", 0, 0, 0], ["Mg", "2a", 0.2488, 0, 0.915], ["Mg", "2a", 0.498, 0, 0.5028], ["Zn", "2a", 0.7461, 0, 0.4172], ["O", "2a", 0.0554, 0, 0.723], ["O", "2a", 0.3032, 0, 0.3046], ["O", "2a", 0.5503, 0, 0.2197], ["O", "2a", 0.8053, 0, 0.8086]], "relaxed_in": "r²SCAN", "starting_structure": "an ordered model of a disordered alloy, made by putting other elements into a structure from the Materials Project or the Crystallography Open Database and relaxing it with the learned potential PET-OMat"}, "ground_state": {"method": "r²SCAN", "program": "dft", "energy_above_hull_meV_per_atom": 82, "band_gap_eV": 3.21, "magnetic_order": "none"}, "notes_on_the_results": {"notes": ["On 80 k-points, with the screening and the empty bands cut off at 100 eV, G₀W₀'s gap is an unconverged 4.95 eV between the two states that form the edges with the basis correction, but before the bands mix. Extrapolating the mesh, from 48 and 80 points, changes that by −0.01 eV. The DFT code's own correction for the incomplete basis, taken from two further runs on that finer mesh, one without it and one with it and with the program's own choice of bands and screening cutoff, changes it by +0.66 eV. The self-energy's off-diagonal terms, which let the bands mix, are from one more run on that mesh, and change the gap by −0.08 eV. The numerical error is about ±0.26 eV, mostly from the basis. The basis's share of that error isn't measured for this crystal, but is taken as 40% of the correction, and at least 0.25 eV. That of the mixing isn't estimated, and is left out.", "Where r²SCAN mixes Zn's filled 3d levels into the valence top, the off-diagonal terms can undo part of that and raise the top, though no second code has checked by how much.", "The weights Z, the gaps between the same states and any remark on the bands' order are for the states before they mix.", "The compact d levels of Zn converge very slowly with the basis in GW, so where they form a band edge, the gap rests on the DFT code's correction for that basis, and may be off by a few tenths of an eV. Its accuracy isn't established for Zn, where the error may be larger.", "Spin–orbit coupling changes r²SCAN's gap by under 0.02 eV.", "The quasiparticle equation is linearised, but for the off-diagonal terms' effect, which is the difference between its roots with and without them. The weights Z are from the runs without the basis correction.", "The DFT code gives the quasiparticle levels and their correction for the basis, and our own scripts extrapolate them in k-points and interpolate them onto a denser mesh of k-points.", "The remaining notes are on the crystal's structure and ground state.", "Another structure of this formula, one from the Materials Project in space group Pm-3m, lies 60 meV per atom below the crystal."]}, "run_times": {"this_property": ["G₀W₀@r²SCAN quasiparticle energies with their ground state (8 atoms, 48 k-points, 247 bands, 100 eV screening cutoff): 32 s on 4 vCPUs (AMD EPYC).", "G₀W₀@r²SCAN quasiparticle energies with their ground state (8 atoms, 80 k-points, 247 bands, 100 eV screening cutoff): 19 s on 16 vCPUs (AMD EPYC).", "r²SCAN single point with band energies (8 atoms, 96 k-points, bands at 33 k-points): 9 s on 4 vCPUs (AMD EPYC).", "G₀W₀@r²SCAN quasiparticle energies without the basis correction, with their ground state (8 atoms, 80 k-points, 247 bands, 100 eV screening cutoff): 2.4 min on 4 vCPUs (Intel Xeon).", "G₀W₀@r²SCAN quasiparticle energies with the basis correction, with their ground state (8 atoms, 80 k-points, 174 bands, 100 eV screening cutoff): 2.2 min on 4 vCPUs (Intel Xeon).", "G₀W₀@r²SCAN quasiparticle energies with the basis correction and off-diagonal terms, with their ground state (8 atoms, 80 k-points, 174 bands, 100 eV screening cutoff): 98 s on 4 vCPUs (Intel Xeon).", "r²SCAN+SOC single point with band energies (8 atoms, 96 k-points, with a search for the band edges over many further k-points): 8 s on 16 vCPUs (AMD EPYC).", "Together these used 35 vCPU-minutes."]}}